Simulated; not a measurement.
{"formula": "Li4NdHo3Se8", "space_group": "R-3m", "property": "relaxed structure and formation energy", "method": {"name": "r²SCAN", "program": "our DFT code", "known_error": "On compounds of trivalent lanthanides with 4f in the core in our tests, it missed measured volumes by 1.5% and five formation enthalpies by 0.1 eV per atom on average. Its competing phases and elements may have used any of our builds. Put on one zero, their energies agreed within 0.13 meV per atom in nine of ten, but about one magnetic run in fifty ended in another state."}, "notes": ["A learned potential took the relaxation's first steps, and DFT finished it. No distortion of lower symmetry was looked for, except any that an order of spins or orbitals brings, so the crystal may be unstable against one.", "The hull is built from a list of measured and predicted phases of these elements, in the same method. Most of those were relaxed by a learned potential and then loosely by DFT, which in a few left the potential's cell as it was.", "A label such as Li1 counts that element's sites, in the structure's order.", "The formation energy is relative to bcc Li, double hcp Nd, hcp Ho (taken without spin, though weak 5d moments would lower that metal by about 20 meV per atom in r²SCAN with 4f frozen) and trigonal Se.", "Our list of phases has no other structure of this formula, so none was compared.", "Nd and Ho are calculated as trivalent, with their 4f electrons held in the core, so those moments and levels are left out. Their PAW files are pslibrary's, regenerated with an added f projector that was set by agreement with VASP.", "Holding 4f in the core leaves false steps in formation energy from one lanthanide to the next. The energy above the hull mostly cancels these steps. A frozen 4f shell overstates the lanthanides' contraction. In our r²SCAN tests against measured cells, insulators' volumes were typically 2% too large with Pr or Nd and 1 to 2% too small with Dy to Tm, against 0.5% too large with Y, La or Lu.", "The gap in r²SCAN is typically 20 to 30% too narrow, by our tests."], "caution": "Some of these results are doubtful; see the notes after them.", "structure": {"cell": {"a": 8.156, "c": 19.488}, "sites": [["Li", "3a", 0, 0, 0], ["Li", "9e", 0.5, 0, 0], ["Nd", "3b", 0, 0, 0.5], ["Ho", "9d", 0.5, 0, 0.5], ["Se", "6c", 0, 0, 0.2496], ["Se", "18h", 0.1623, 0.8377, 0.0823]], "relaxed_in": "r²SCAN", "before_relaxation": {"source": "a calculated one from the Alexandria database", "space_group": "R-3m", "cell": {"a": 8.185, "c": 19.519}, "sites": [["Li", "3a", 0, 0, 0], ["Li", "9e", 0.5, 0, 0], ["Nd", "3b", 0, 0, 0.5], ["Ho", "9d", 0.5, 0, 0.5], ["Se", "6c", 0, 0, 0.2503], ["Se", "18h", 0.1625, 0.8375, 0.0817]]}}, "values": {"formation_energy_eV_per_atom": -1.948, "energy_above_hull_meV_per_atom": 5, "band_gap_eV": 1.91, "density_g_per_cm3": 5.76, "volume_Å3_per_atom": 23.39, "magnetic_order_without_4f_moments": "none", "dimensions_of_bonding": 3, "is_polar": false, "nearest_neighbours_Å": {"Li–Se": 2.8, "Ho–Se": 2.85, "Nd–Se": 2.92}, "neighbours": {"Li1": "6 Se at 2.80 Å [LiSe₆ octahedron]", "Li2": "6 Se (2 at 2.86 and 4 at 2.87 Å) [LiSe₆ octahedron, angles 87 to 93°]", "Nd": "6 Se at 2.92 Å [NdSe₆ octahedron]", "Ho": "6 Se (4 at 2.85 and 2 at 2.86 Å) [HoSe₆ octahedron]", "Se1": "3 Ho at 2.86 Å and 3 Li at 2.86 Å", "Se2": "3 Li (1 at 2.80 and 2 at 2.87 Å), 2 Ho at 2.85 Å and 1 Nd at 2.92 Å"}, "lowest_mixture_of_other_formulas": [{"formula": "LiHoSe2", "space_group": "R-3m", "share_of_atoms": 0.75, "formation_energy_eV_per_atom": -1.963, "structure_is_from": "the Materials Project"}, {"formula": "Nd2Se3", "space_group": "Pnma", "share_of_atoms": 0.156, "formation_energy_eV_per_atom": -2.213, "structure_is_by_analogy": true}, {"formula": "Li2Se", "space_group": "Fm-3m", "share_of_atoms": 0.094, "formation_energy_eV_per_atom": -1.429, "structure_is_from": "the Materials Project"}], "energy_above_that_mixture_meV_per_atom": 5}, "notes_on_the_results": {"notes": ["Through its 6 Se, Li1 shares edges with 6 Li and 6 Ho, and corners with 6 Nd. Through its 6 Se, Li2 shares edges with 6 Li, 2 Nd and 4 Ho, and corners with 6 Ho. Through its 6 Se, Nd shares edges with 6 Li and 6 Ho, and corners with 6 Li. Through its 6 Se, Ho shares edges with 6 Li, 2 Nd and 4 Ho, and corners with 6 Li.", "No moments survive from a start with parallel spins.", "Whether the band gap is direct is left open, since the calculated cell is nearly 4 copies of a smaller one, whose bands it folds together."]}, "run_times": {"relaxation_and_ground_state": ["The learned potential PET-OMat, first guess at the structure, which DFT may not use (16 atoms): 12 s on 4 vCPUs (AMD EPYC).", "Our DFT code, r²SCAN single point, 2 runs (16 atoms): 20 s (3×3×3 k-mesh, spin-polarised) and 25 s (5×5×5 k-mesh) on 4 vCPUs (Intel Xeon).", "Our DFT code, r²SCAN relaxation (16 atoms, 3×3×3 k-mesh, 6 steps): 22 s on 4 vCPUs (Intel Xeon).", "Our DFT code, r²SCAN single point with band energies, 3 runs (16 atoms, 3×3×3 k-mesh): from 9 s (bands at 3 k-points) to 30 s (bands at 35 k-points) on 4 vCPUs (Intel Xeon), summing to 62 s.", "Together these used 9.4 vCPU-minutes."]}}